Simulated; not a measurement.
{"formula": "Ge2SiAs3", "space_group": "C2/m", "property": "point defect", "of": {"defect": "interstitial H"}, "method": {"name": "DD-RSH-CAM supercell at one k-point, with the atoms held where r²SCAN+rVV10 left them after a search in PBEsol, and corrected for its size", "program": "VASP 6.6.1, with our DFT code for the band gap and the permittivities, our DFT code for the step to the valence-band top, and pydefect 0.10.1 for the correction", "known_error": "Hydrogen's levels were 0.13 eV from measured ones on average in eight semiconductors. Any check of this hybrid's levels against measurement, here or in the notes, used r²SCAN's step from the supercell's highest filled level to the valence-band top. None was repeated with the hybrid's own step, which is used here. That step is calculated in our DFT code, and is taken to be the same in VASP."}, "notes": ["Charges from +1 to −1 were calculated, in a supercell of 48 atoms whose images lie 9.8 Å apart. There, at one mean-value k-point, away from Γ, VASP relaxed 15 defect structures with PBEsol, and then, with r²SCAN+rVV10, the best at each charge that the defect held. A relaxation stops, often at its first step in the second functional, once it is predicted to gain under 4 meV more in the first or 8 meV in the second, and that gain is counted. One that runs out of steps may have up to 50 meV left. The size correction (after Kumagai and Oba) uses a static permittivity of 10.0 to 13.4 by axis.", "Only its likeliest places were calculated, so a lower one may have been missed. Only the nearest neighbours are listed, so longer bonds may be left out."], "caution": "The crystal's structure or ground state is in some doubt; see the notes after the results.", "structure": {"cell": {"a": 16.115, "b": 3.741, "c": 9.607, "beta": 104.11}, "sites": [["Ge", "4i", 0.0685, 0, 0.0895], ["Ge", "4i", 0.2598, 0, 0.7049], ["Si", "4i", 0.371, 0, 0.5799], ["As", "4i", 0.0385, 0, 0.3313], ["As", "4i", 0.3406, 0, 0.3256], ["As", "4i", 0.3428, 0, 0.9547]], "relaxed_in": "r²SCAN+rVV10", "starting_structure": "a calculated one, made by putting other elements into a structure from the Materials Project or the Crystallography Open Database and relaxing it with the learned potential PET-OMat"}, "values": {"host_band_gap_eV": 1.11, "stable_charges": [1, -1], "transition_levels": [{"charges": "+1/-1", "above_valence_band_eV": 0.73, "below_conduction_band_eV": 0.38}]}, "ground_state": {"method": "r²SCAN+rVV10", "program": "our DFT code", "energy_above_hull_meV_per_atom": 4, "magnetic_order": "none"}, "notes_on_the_results": {"notes": ["VASP then ran DD-RSH-CAM on three of the defect's structures and on the perfect cell, with the atoms held. Those are the states that were stable in r²SCAN or might become so, and the hybrid hasn't tested any other charge. The valence-band top is the perfect cell's highest level, moved by DD-RSH-CAM's own step from its k-point to the true top, and the gap of 1.1 eV is DD-RSH-CAM's by our DFT code. The step from the perfect cell's highest filled level to the valence-band top is 0.62 eV, by two DD-RSH-CAM runs in our DFT code on r²SCAN+rVV10's structures: the perfect supercell at its one k-point, and the crystal's own cell on a k-mesh. Having only one k-point shifts that level, usually downwards through the exact exchange, and counting the step from it cancels that error. DD-RSH-CAM's share of exact exchange falls from 100% at short range to 9% at long range, which is the inverse of the crystal's electronic permittivity, and is half way between at 0.4 Å.", "As the Fermi level rises through the gap, the defect's charge goes from +1 to −1. (+1/−1) lies 0.73 eV above the valence-band top and 0.38 eV below the conduction-band bottom. It takes more than one electron at once (negative U), and there the charge 0 lies 0.35 eV higher by a hydrogen-like estimate.", "Counting from the valence-band top, the study from r²SCAN+rVV10's energies, in HSE06's gap of 1.1 eV, has (+1/−1) at 0.56 eV. That puts (+1/−1) 0.54 eV below HSE06's conduction-band bottom.", "At a charge of +1, it has 1 As at 1.53 Å. At a charge of −1, it has 1 Si at 1.61 Å.", "The remaining notes are on the crystal's structure and ground state.", "At its size, the gap in r²SCAN+rVV10 is typically 20 to 40% too narrow, by our tests, and can be under half the real one."]}, "run_times": {"this_property": ["Our DFT code, r²SCAN DFPT permittivity and Born charges with their ground state (12 atoms, 96 k-points, 432-point k-mesh for the density and further k-points of its own for the field's response): 2.2 min on 16 vCPUs (AMD EPYC).", "Our DFT code, RPA@r²SCAN dielectric matrix at one q-point with its ground state (12 atoms, 3 k-points, 1,172 empty bands, 150 eV screening cutoff): 25 s on 16 vCPUs (Intel Xeon).", "Our DFT code, DD-RSH-CAM single point (12 atoms, 60 k-points): 2.1 min on 16 vCPUs (Intel Xeon).", "Our DFT code, DD-RSH-CAM's screened stand-in single point with band energies (12 atoms, 60 k-points, bands at 6 k-points): 4.4 min on 16 vCPUs (Intel Xeon).", "Our DFT code, r²SCAN single point, 2 runs (12 atoms): 9 s (36 k-points) and 20 s (144 k-points) on 4 vCPUs (AMD EPYC).", "Our DFT code, r²SCAN single point with band energies (12 atoms, 96 k-points, bands at 140 k-points): 13 s on 16 vCPUs (AMD EPYC).", "Our DFT code, r²SCAN single point with band energies, 2 runs (12 atoms, 96 k-points): 17 s (bands at 14 k-points) and 18 s (bands at 15 k-points) on 4 vCPUs (AMD EPYC).", "Our DFT code, HSE06 single point with band energies (12 atoms, 60 k-points, bands at 6 k-points): 4.5 min on 16 vCPUs (Intel Xeon).", "Our DFT code, r²SCAN single point with band energies (12 atoms, 81 k-points, bands at 4 k-points): 16 s on 4 vCPUs (Intel Xeon).", "Our DFT code, r²SCAN DFPT Γ-point phonons, permittivity and Born charges with their ground state (12 atoms, 96 k-points, 432-point k-mesh for the density and further k-points of its own for the field's response): 5.2 min on 16 vCPUs (Intel Xeon).", "pydefect, finite-size charge corrections, 17 runs: 1 to 4 s each on 4 vCPUs, summing to 41 s.", "Our DFT code, DD-RSH-CAM single point of the perfect supercell for the step to the valence-band top (48 atoms, 1 k-point): 14 s on 16 vCPUs (Intel Xeon).", "Our DFT code, DD-RSH-CAM single point with band edges for the step to the valence-band top (12 atoms, 84 k-points): 26 s on 16 vCPUs (Intel Xeon).", "Its runs, timed or not, include those on the perfect crystal, and the semilocal search for the defect's structures."]}}